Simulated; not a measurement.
{"formula": "LaMg2Sb2", "space_group": "I4/mmm", "property": "orbital make-up of the electronic states", "method": {"name": "r²SCAN+rVV10, with Löwdin's projections of the states", "program": "our DFT code", "known_error": "In our tests on 61 crystals, our DFT code and VASP agreed within 0.05 eV on a centre and 1 point on a share nine times in ten, but another choice of orbitals often changes a share by 10 to 60% of itself, and typically moves a centre by 0.1 eV, or by 0.3 for an early metal's d and 0.7 for a metal's p."}, "notes": ["Our DFT code projects the states on free atoms' orbitals, made orthogonal by Löwdin's method, and our own script averages over energy, so counts and shares are approximate.", "A shell's centre is the mean energy of the middle 80% of its filled states, over all its element's atoms, and its marks are the means around their 10% and 90% points. Its count includes its share of the bonds, so a formally empty shell has one too.", "Energies are from the Fermi level, and states are counted down to −12 eV, or −17 for La 5d, Sb 5s and Sb 5p. A shell may have gaps between its marks, so its centre is a mean and needn't be a level. Weight in a distant band can pull a mark far out, and the centre too.", "Densities of states are of both spins, and are converged to about 5%, except beside narrow peaks and in dips. Those at the Fermi level are averaged over about 0.1 eV, so beside a steep edge they take in its tail.", "The rest of the states lies in shells that aren't named, such as most elements' outer s, or in no orbital, as between the atoms. Most metals' empty p shells aren't projected on, so their neighbours' counts and shares take in part of that weight.", "The d shell of La is wide enough to take in part of the neighbours' states, so its weight in the filled states and at the Fermi level can be too high.", "The f shell of La is empty in the free atom, so its count is mixed in from other states, and its weight in the filled states and at the Fermi level depends much on the projection.", "These states are calculated without spin–orbit coupling, which would split Sb 5p."], "caution": "The crystal's structure or ground state is in some doubt; see the notes after the results.", "structure": {"cell": {"a": 4.33, "c": 14.26}, "sites": [["La", "2a", 0, 0, 0], ["Mg", "4d", 0, 0.5, 0.25], ["Sb", "4e", 0, 0, 0.3822]], "relaxed_in": "r²SCAN+rVV10", "starting_structure": "a calculated one from the Alexandria database"}, "values": {"filled_shells": {"La 5d": {"electrons_per_atom": 2.2, "centre_eV": -2.35, "lower_mark_eV": null, "upper_mark_eV": -0.2}, "La 4f": {"electrons_per_atom": 0.2, "centre_eV": -1.88, "lower_mark_eV": -4.6, "upper_mark_eV": -0.3}, "Sb 5s": {"electrons_per_atom": 1.7, "centre_eV": -10.0, "lower_mark_eV": -10.7, "upper_mark_eV": -6.5}, "Sb 5p": {"electrons_per_atom": 4.3, "centre_eV": -3.19, "lower_mark_eV": -5.1, "upper_mark_eV": -1.5}}, "states_at_the_fermi_level_per_eV_per_atom": 0.33, "mean_states_per_eV_per_atom_in_ranges_from_the_fermi_level": {"−1.5 to 0 eV": 0.26, "−0.3 to 0 eV": 0.36, "0 to 0.3 eV": 0.42, "0 to 1.5 eV": 1.71}, "shares_at_the_fermi_level_percent": {"La 5d": 62, "Sb 5p": 10, "La 4f": 4, "Sb 5s": 1, "the rest": 23}, "states_at_the_fermi_level_per_eV_per_atom_of_its_element": {"La 5d": 1.01, "La 4f": 0.072, "Sb 5s": 0.011, "Sb 5p": 0.078}}, "ground_state": {"method": "r²SCAN+rVV10", "program": "our DFT code", "energy_above_hull_meV_per_atom": 105, "magnetic_order": "antiferromagnetic", "kind_of_order_is_decided_in_this_method": false}, "notes_on_the_results": {"notes": ["Part of La 5d lies far down, among the s bands, which pull its lower mark down to −7.6 eV, so that isn't given as a value.", "Within 1.5 eV of the Fermi level the density of states, per eV and atom and averaged over about 0.1 eV, is highest (7.12) at +1.45 eV. Within 1.5 eV of the Fermi level it is lowest (0.11) at −0.90 eV.", "The remaining notes are on the crystal's structure and ground state.", "Another structure of this formula, one from Alexandria in space group P-3m1, lies 105 meV per atom below the crystal.", "The magnetic order is undecided, since the lowest states are too close to rank with confidence. Only some starts reach its moments, and DFT often gives such a metal moments that the real one lacks, so this one's may not be real."]}, "run_times": {"this_property": ["Our DFT code, r²SCAN+rVV10 single point with density of states (10 atoms, 192 k-points, 1,125-point k-mesh for the density of states, spin-polarised): 48 s on 16 vCPUs (Intel Xeon)."]}}